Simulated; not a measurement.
{"formula": "Na3Sb(BO3)(PO4)", "space_group": "P2_1/m", "property": "Bader charges", "method": {"name": "r²SCAN, with Bader's analysis of the density", "program": "our DFT code", "known_error": "In our tests on over 100 crystals, our DFT code's and VASP's mean charges of an element differed by 0.01 e in the median, and by about 0.3 e at most, in perchlorates, where our DFT code's match a calculation with all the electrons."}, "notes": ["Sites are numbered by element in the order of the structure's list, and are given only where an element's atoms differ by 0.05 e or more.", "A Bader charge is not an oxidation state: in a salt it's usually smaller, and in an alloy it also counts how the atoms share the space.", "Our own script averages the atoms' charges, and gives any maximum of the density on a bond between two like atoms of a non-metal or metalloid to those atoms.", "The values leave out spin–orbit coupling.", "The remaining notes are on the crystal's structure and ground state.", "The gap in r²SCAN is typically 20 to 30% too narrow, by our tests."], "structure": {"cell": {"a": 5.423, "b": 6.765, "c": 9.357, "beta": 94.45}, "sites": [["Na", "2e", 0.2198, 0.25, 0.4376], ["Na", "4f", 0.2639, 0.5064, 0.7414], ["Sb", "2e", 0.7936, 0.25, 0.8506], ["B", "2e", 0.7539, 0.25, 0.5707], ["P", "2e", 0.2515, 0.25, 0.1054], ["O", "2e", 0.1744, 0.25, 0.9408], ["O", "2e", 0.5381, 0.25, 0.6426], ["O", "2e", 0.5287, 0.25, 0.1298], ["O", "2e", 0.7736, 0.25, 0.4304], ["O", "2e", 0.9698, 0.25, 0.6686], ["O", "4f", 0.1351, 0.0703, 0.1792]], "relaxed_in": "r²SCAN", "starting_structure": "a calculated one from the Materials Project"}, "values": {"mean_charges_e": {"Na": 0.9, "Sb": 2.01, "B": 2.39, "P": 3.86, "O": -1.56}, "charges_of_unlike_sites_e": {"O1": -1.53, "O2": -1.57, "O3": -1.6, "O4": -1.65, "O5": -1.5, "O6": -1.55}, "mean_basin_volumes_Å3": {"Na": 9.1, "Sb": 18.9, "B": 1.8, "P": 2.9, "O": 17.2}}, "ground_state": {"method": "r²SCAN", "program": "our DFT code", "energy_above_hull_meV_per_atom": 51, "magnetic_order": "none"}, "run_times": {"this_property": ["Our DFT code, r²SCAN single point with Bader charges (26 atoms, 120 k-points): 16 s on 16 vCPUs (Intel Xeon)."]}}